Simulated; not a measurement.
{"formula": "C11H9F3RuS", "space_group": "P-1", "property": "effective masses", "method": {"name": "r²SCAN+rVV10 without spin–orbit coupling or phonons, as the bare bands' conductivity masses, averaged over each edge's carriers at 300 K", "program": "The DFT code and BoltzTraP2 26.3.1"}, "notes": ["A carrier's mass is the harmonic mean over directions.", "The distance to the next band is the least at one k-point, among the states within 0.1 eV of the edge.", "Values are capped at 50 mₑ. A heavier mass is only rough, and the interpolation's noise can make it far too light.", "Coordinates of k are in the reciprocal axes of the conventional cell.", "The remaining notes are on the crystal's structure and ground state.", "In a crystal of molecules, the gap in r²SCAN+rVV10 was typically 35 to 45% narrower than by G₀W₀ in our tests."], "caution": "Some of these results are doubtful; see the notes after them.", "structure": {"cell": {"a": 5.567, "b": 9.761, "c": 10.079, "alpha": 87.66, "beta": 87.76, "gamma": 75.1}, "sites": [["Ru", "2i", 0.0576, 0.293, 0.1922], ["C", "2i", 0.0985, 0.4781, 0.7972], ["C", "2i", 0.0975, 0.5406, 0.6666], ["C", "2i", 0.0783, 0.1682, 0.0134], ["C", "2i", 0.138, 0.8729, 0.7939], ["C", "2i", 0.1637, 0.8113, 0.9251], ["C", "2i", 0.1232, 0.0678, 0.2253], ["C", "2i", 0.1542, 0.3931, 0.3649], ["C", "2i", 0.1531, 0.4947, 0.1537], ["C", "2i", 0.2466, 0.8099, 0.3492], ["C", "2i", 0.2562, 0.0938, 0.1059], ["C", "2i", 0.3096, 0.4152, 0.2541], ["H", "2i", 0.1176, 0.202, 0.9133], ["H", "2i", 0.2607, 0.4193, 0.8491], ["H", "2i", 0.2584, 0.5382, 0.6027], ["H", "2i", 0.215, 0.3354, 0.4563], ["H", "2i", 0.2122, 0.5305, 0.058], ["H", "2i", 0.2855, 0.8777, 0.7222], ["H", "2i", 0.3375, 0.7589, 0.9705], ["H", "2i", 0.4555, 0.0607, 0.0917], ["H", "2i", 0.5098, 0.3781, 0.2468], ["S", "2i", 0.2625, 0.9903, 0.3721], ["F", "2i", 0.0134, 0.796, 0.3451], ["F", "2i", 0.3573, 0.7285, 0.4517], ["F", "2i", 0.3638, 0.755, 0.2365]], "relaxed_in": "r²SCAN+rVV10", "starting_structure": "a measured one from the Crystallography Open Database"}, "values": {"electron_mass_mₑ": 10, "electron_masses_by_direction_mₑ": {"at 9° from [111]": 5.0, "at 32° from the normal to the bc plane": 17, "at 15° from [11−1]": 24}, "electron_density_of_states_mass_mₑ": 13, "effective_density_of_conduction_states_at_300_K_per_cm3": 1.1e+21, "conduction_bottom_at": "Γ", "distance_to_the_next_conduction_band_eV": 0.0, "hole_mass_mₑ": 9.2, "hole_masses_by_direction_mₑ": {"at 2° from a": 3.6, "at 8° from the normal to the ac plane": 26, "at 6° from the normal to the ab plane": "over 50"}, "hole_density_of_states_mass_mₑ": 8.5, "effective_density_of_valence_states_at_300_K_per_cm3": 6.2e+20, "valence_top_at": "near k = (0.03, 0.39, −0.37)", "distance_to_the_next_valence_band_eV": 0.0}, "ground_state": {"method": "r²SCAN+rVV10", "program": "dft", "energy_above_hull_meV_per_atom": 289, "magnetic_order": "none"}, "notes_on_the_results": {"notes": ["The conduction band comes within 0.02 eV of its bottom at a point near k = (0.03, 0.39, −0.37) too.", "Holes, whose edge lies at a point near k = (0.03, 0.39, −0.37): 3.60 mₑ at 2° from a, 25.7 at 8° from the normal to the ac plane and 100 at 6° from the normal to the ab plane, with a harmonic mean of 9.18. Their density-of-states mass, with all bands and valleys, is 8.49 mₑ. At the edge's own wavevector, the next band lies 0.08 eV lower. Among the states within 0.1 eV of the edge, that vertical distance falls to zero.", "HSE06 puts the conduction bottom at zone-boundary point k = (0, 0.5, 0.5), so the electrons' masses may differ from these.", "HSE06 puts the valence top at zone-boundary point k = (0, 0.5, 0.5), so the holes' masses may differ from these.", "The remaining notes are on the crystal's structure and ground state.", "Its volume ends 6% smaller than in the measured structure from which it began. The calculation leaves out thermal and zero-point expansion."], "on_the_method": {"known_error": "We have no test on crystals of molecules or on bands as narrow as its electrons' and holes', whose masses depend strongly on the functional, and whose real carriers often hop as small polarons."}}, "run_times": {"this_property": ["r²SCAN+rVV10 single point with band energies, 5 runs (50 atoms, 20 k-points): from 12 s (bands at 50 k-points) to 1.7 min (bands at 320 k-points) on 16 vCPUs, summing to 4.4 min.", "BoltzTraP2, band interpolation and Boltzmann transport (50 atoms, 11 bands, 579 irreducible k-points): 8 s on 4 vCPUs (AMD EPYC).", "Together these used 70 vCPU-minutes."]}}